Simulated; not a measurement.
{"formula": "SrPtGe", "space_group": "P2_13", "property": "dilute substitutional solute", "of": {"solute": "As"}, "method": {"name": "r²SCAN supercell, relaxed in a fixed cell and corrected for its strain", "program": "dft", "known_error": "In pure non-magnetic metals, plain r²SCAN missed 22 measured heats of solution by 0.13 eV on average and up to 0.5, 32 changes of volume by 0.6 Å³ and up to 3.8, with transition metals' the worst, and 18 bindings with a vacancy by 0.07 eV and up to 0.2, and all three heats at saturation were 0.3 to 0.7 eV too high; no compound was checked."}, "notes": ["One atom of As took the place of one of Ge or Pt or Sr in a supercell of 48 atoms that repeats every 11.5 Å, and the atoms were relaxed in the fixed cell. Each of three unlike sites was calculated.", "The values leave out spin–orbit coupling."], "caution": "Some of these results are doubtful; see the notes after them.", "structure": {"cell": {"a": 6.627}, "sites": [["Sr", "4a", 0.1176, 0.1176, 0.1176], ["Pt", "4a", 0.8336, 0.8336, 0.8336], ["Ge", "4a", 0.4156, 0.4156, 0.4156]], "relaxed_in": "r²SCAN", "starting_structure": "a calculated one from the Materials Project"}, "values": {"replaces": "Ge", "heat_of_solution_from_its_element_eV": -1.59, "chemical_potential_of_the_replaced_atom_for_that_heat_from_its_element_eV": -1.19, "heat_of_solution_at_saturation_eV": 0.1, "change_of_volume_Å3_per_solute_atom": -1.4}, "ground_state": {"method": "r²SCAN", "program": "dft", "energy_above_hull_meV_per_atom": 0, "magnetic_order": "none"}, "notes_on_the_results": {"notes": ["Its heat of solution on Ge is −1.59 eV, counted from black As (space group Cmce, not its usual form), so dissolving it gives off heat. That is for the growth of the host that favours the solute most, with a chemical potential, counted from the element at 0 K, of −1.19 eV for Ge, in equilibrium with solid SrPt (structure by analogy). The heat would be −0.15 eV on Pt and 1.64 eV on Sr, in the growth that favours each. So those differences needn't be site preferences. The As prefers the site of Ge to that of Pt by 1.62 eV where the host is grown poorest in Ge, the site of Ge to that of Pt by 1.19 eV where it is poorest in Pt, and the site of Ge to that of Pt by 0.85 eV where it is poorest in Sr. At saturation the heat on Ge is 0.10 eV, with chemical potentials, counted from the elements at 0 K, of −0.91 eV for As and −0.41 eV for Ge, in equilibrium with solid SrPtAs from Alexandria. That heat depends on how stable solid SrPtAs really is, for which only a predicted structure was used. The higher the heat at saturation, the less dissolves.", "With the As on Ge, relaxing moves the nearest atoms: 3 Pt by under 0.01 Å. The As ends 0.09 Å off the site, and as nearest neighbours has 3 Pt at 2.42 Å. By the cell's stress and the host's bulk modulus, each atom of As would shrink the crystal by 1.4 Å³, or 6% of a mean atom's volume. This state has no moments, and no run started with one on the solute.", "On Pt the As would change the volume by +3.0 Å³, and has 3 Ge at 2.54 Å. On Sr it would change the volume by +2.2 Å³, ends 1.13 Å off the site, and has 2 Pt at 2.55 to 2.78 Å and 2 Ge at 2.63 to 2.87 Å.", "No site between the atoms was calculated. Each cell was relaxed again after the As had been pushed 0.3 Å off its place, so that no symmetry could hold it. That lowered the cell's energy by 0.47 eV for the lone As on Sr, and the results above are for that form. A lower form may still have been missed. Zero-point motion and the entropy of vibrations are left out."]}, "run_times": {"this_property": ["Choice of a supercell: 2 s on 16 vCPUs (AMD EPYC).", "r²SCAN single point, 3 runs (12 atoms, 500 k-points): 26 to 28 s each on 4 vCPUs (AMD EPYC), summing to 82 s.", "r²SCAN single point, 8 runs (48 atoms): from 54 s (3×3×3 k-mesh, spin-polarised) to 4.9 min (5×5×5 k-mesh) on 16 vCPUs (AMD EPYC), summing to 16 min.", "r²SCAN relaxation in a fixed cell, 10 runs (48 atoms, 3×3×3 k-mesh): from 42 s (4 steps) to 2.7 min (9 steps) on 16 vCPUs (AMD EPYC), summing to 12 min.", "Together these used 7.6 vCPU-hours.", "Its runs, timed or not, include those on the perfect crystal, but not any shared ones behind its elements' energies and its competing phases."]}}